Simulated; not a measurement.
{"material": "amorphous Ga₆₃Zn₃₂Sn₅ oxide", "nominal_atomic_percent": {"Ga": 26.64, "O": 57.72, "Sn": 2.11, "Zn": 13.53}, "how_its_cells_were_made": "The learned potential PET-MAD-S 1.6 cooled 6 melts of about 97 atoms (starting temperature 2800 to 3100 K) at 61 to 69 K/ps, with its pressure corrected to DFT's, to 45% of their starting temperature, and then to 300 K in a few ps. VASP, in r²SCAN+rVV10 without spin, then relaxed each glass's atoms and volume at 0 K. Springs kept the hot anions from pairing. So fast a quench leaves more disorder than a real glass has, and the composition may really crystallise or unmix.", "cells": 6, "density": {"method": "The volume that VASP's r²SCAN+rVV10 gave after the learned potential's quench.", "known_error": "It was 4% from the measured density (root mean square) in 45 oxide glasses and dense films.", "g_per_cm3": 5.32}, "thermal_conductivity": {"method": "Calculated by the harmonic theory of Allen and Feldman, in r²SCAN+rVV10 without spin, by our plane-wave PAW DFT code. That relaxed each cell's atoms again at its volume, to 0.003 eV/Å, and found its force constants by perturbation theory, at 500 eV and Γ. They were interpolated to 4×4×4 wavevectors, with the long-ranged forces of the Born charges. A mode's diffusivity sums its couplings to the others by the heat flux, and we gave that sum's delta function a Gaussian's standard deviation of 1 to 1.1 meV, which is four spacings of the lower half of the modes. The modes have Bose–Einstein statistics, and the structure is frozen at every temperature. Anharmonicity, the long free paths of sound waves, any electrons' heat and a film's interfaces are left out.", "known_error": "It usually reads low, and it failed its check on films. For about 55 bulk oxide glasses at room temperature, it gave a median 0.8 of the measured value, and 0.65 to 1.1 for eight in ten. About a quarter of those were measured as diffusivities, which we multiplied by our own heat capacities. For 19 oxide and nitride films the median was 0.8 too, but that range was 0.5 to 1.6, and it predicted the changes between one laboratory's films no better than assuming none. In–Zn and In–Ga–Zn oxides read 0.45 to 0.75, and no oxide of Hf or Zr could be checked. Other temperatures are nearly unchecked, and the cold values can be much lower still, as Si₃N₄'s was at 100 K.", "numerical_tests": "In tests on three to fourteen oxide cells each, other k-points, a higher cutoff or HSE06 moved the value at 300 K by under 2%. Twice the atoms moved Al₂O₃'s by 2%, and SiO₂'s by −1 ± 8%. VASP's force constants, with our own sum, agreed within 3% in two cells.", "at_300_k_w_per_m_k": 0.806, "its_standard_error_over_the_cells": 0.02, "by_cell_at_300_k_w_per_m_k": {"1": 0.856, "2": 0.779, "3": 0.813, "4": 0.849, "5": 0.795, "6": 0.745}, "thermal_diffusivity_at_300_k_mm2_per_s": 0.314, "by_temperature_w_per_m_k": {"100 K": 0.459, "150 K": 0.602, "200 K": 0.696, "250 K": 0.761, "300 K": 0.806, "400 K": 0.863, "500 K": 0.894, "600 K": 0.913}}, "minimum_thermal_conductivity": {"method": "Cahill and Pohl's formula, for comparison, with the speeds of sound from Voigt's averages of VASP's r²SCAN+rVV10 elastic constants. For those a learned potential proposed how the ions follow a strain.", "known_error": "For about 75 oxides and nitrides, the value at 300 K was a median 1.0 times the measured one, and 0.7 to 1.6 for eight in ten. Such cells' Young's moduli average about a fifth under the measured ones, so the speeds are probably a tenth low.", "longitudinal_and_transverse_speeds_km_per_s": [5.17, 2.7], "at_300_k_w_per_m_k": 0.98, "at_high_temperature_w_per_m_k": 1.1}, "thermodynamics": {"method": "Our harmonic sums over the same r²SCAN+rVV10 modes of our DFT code, at constant volume.", "known_error": "They weren't checked against measurements. They leave out anharmonicity, expansion, the glass transition and the configurational entropy.", "heat_capacity_j_per_g_k": {"100 K": 0.212, "150 K": 0.309, "200 K": 0.384, "250 K": 0.441, "300 K": 0.483, "400 K": 0.538, "500 K": 0.569, "600 K": 0.588}, "vibrational_entropy_at_300_k_j_per_k_and_mole_of_atoms": 20.5, "zero_point_energy_mev_per_atom": 67.3}, "vibrations": {"method": "Our sums over the same harmonic r²SCAN+rVV10 modes and Allen–Feldman diffusivities of our DFT code, with the cells pooled. A participation ratio is 1 where all atoms share a mode's energy equally.", "known_error": "They weren't checked against measurements. In four cells of various glasses, VASP's wavenumbers agreed within about 5 cm⁻¹ (root mean square). So small a cell describes the lowest band poorly, and overstates a localised mode's participation ratio.", "columns": ["per cent of the modes", "their mean diffusivity in mm²/s", "per cent of the conductivity at 300 K", "their mean participation ratio at Γ", "per cent of the infrared intensity at Γ, by the Born charges of every cell"], "by_wavenumber_per_cm": {"0 to 50": [1.5, 0.905, 5.7, 0.15, 0.2], "50 to 100": [8.0, 0.482, 16.0, 0.29, 0.9], "100 to 150": [11.3, 0.421, 19.4, 0.36, 1.8], "150 to 200": [10.4, 0.383, 15.8, 0.4, 3.6], "200 to 250": [8.9, 0.344, 11.7, 0.41, 4.9], "250 to 300": [7.6, 0.273, 7.6, 0.41, 5.3], "300 to 350": [7.4, 0.218, 5.6, 0.37, 7.5], "350 to 400": [5.2, 0.175, 3.0, 0.28, 7.1], "400 to 450": [4.2, 0.162, 2.1, 0.19, 10.1], "450 to 500": [4.9, 0.182, 2.5, 0.2, 13.3], "500 to 550": [5.4, 0.204, 2.8, 0.21, 12.8], "550 to 600": [5.5, 0.193, 2.5, 0.2, 9.7], "600 to 650": [5.3, 0.193, 2.1, 0.19, 8.5], "650 to 700": [5.2, 0.17, 1.7, 0.17, 6.4], "700 to 750": [4.6, 0.146, 1.1, 0.14, 4.4], "750 to 800": [3.6, 0.105, 0.6, 0.1, 2.8], "800 to 850": [0.9, 0.028, 0.0, 0.04, 0.6], "850 to 900": [0.1, 0.007, 0.0, 0.02, 0.1]}}, "dielectric_response": {"method": "Perturbation theory in r²SCAN+rVV10 by our DFT code, on a shifted 2×2×2 mesh, with the ions' part from the harmonic modes at Γ. One soft mode can dominate that part in a cell, so these are medians over every cell.", "known_error": "These weren't themselves checked against measurements. In 356 oxide cells both constants were a median 2% above those of a method in VASP, whose static constant erred by about 25% against measured oxides. That one was 1.6 to 1.8 times too high for five of nine films with much La or Zr, and only 0.4 to 0.6 of the four highest measured constants, those of Nb₂O₅, SrTa₂O₆, LaLuO₃ and a bismuth borate.", "electronic_dielectric_constant": 3.7, "static_dielectric_constant": 11.6, "mean_born_charges_e": {"Ga": 2.91, "O": -1.98, "Sn": 3.85, "Zn": 2.13}}, "run_times": ["r²SCAN+rVV10 relaxation, perturbation theory with a field and Allen–Feldman sums in our DFT code, 6 runs (97 to 99 atoms): 521 to 681 s each on 16 vCPUs (AMD EPYC)."]}